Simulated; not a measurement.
{"formula": "In3AlF6", "space_group": "Immm", "property": "refractive index and optical absorption", "method": {"name": "r²SCAN by independent particles, moved to HSE06's gap, without excitons, local fields, phonons or spin–orbit coupling", "program": "dft", "known_error": "In our tests on 54 crystals with direct gaps over 1.2 eV, it missed the refractive index measured below the gap by 3% on average, while Abbe numbers were about a quarter too high, and absorption near the edge was often only half the measured."}, "notes": ["The onsets share the error of HSE06's gap. In our tests on 31 oxides and halides of Zn, Cd, Ga, In, Ge, Sn or Sb, HSE06's gap was nearly always narrower than the measured one, by 0.55 eV on average.", "Coordinates of k are in the reciprocal axes of the conventional cell.", "The remaining notes are on the crystal's structure and ground state.", "The gap of a halide in r²SCAN is typically 25 to 35% too narrow, by our tests."], "values": {"refractive_index_at_long_wavelengths": 1.91, "electronic_permittivity": 3.67, "refractive_index_at_589_nm": 2.01, "refractive_index_at_589_nm_by_polarisation": {"along a": 2.08, "along b": 1.93, "along c": 2.02}, "birefringence_at_long_wavelengths": 0.116, "birefringence_at_589_nm": 0.153, "abbe_number": 13, "onset_of_direct_absorption_at_1_per_μm_eV": 3.95, "onset_above_band_gap_eV": 0.42, "onset_of_direct_absorption_at_10_per_μm_eV": 4.07, "direct_absorption_at_589_nm_per_μm": 0, "efficiency_of_an_ideal_solar_cell_0.5_μm_thick_by_direct_absorption_percent": 0.0}, "structure": {"cell": {"a": 5.547, "b": 7.156, "c": 8.97}, "sites": [["In", "2a", 0, 0, 0], ["In", "4j", 0.5, 0, 0.2901], ["Al", "2c", 0.5, 0.5, 0], ["F", "4i", 0, 0, 0.2998], ["F", "8n", 0.2572, 0.3279, 0]], "relaxed_in": "r²SCAN", "starting_structure": "a calculated one, made by putting other elements into a structure from the Materials Project or the Crystallography Open Database and relaxing it with the learned potential PET-OMat"}, "ground_state": {"method": "r²SCAN", "program": "dft", "energy_above_hull_meV_per_atom": 86, "magnetic_order": "none"}, "notes_on_the_results": {"notes": ["Every transition is moved up by 0.57 eV, which makes the least direct gap 3.95 eV, as in HSE06. The band gap in HSE06 is 3.53 eV, and without phonons nothing is absorbed between the two.", "The transition across r²SCAN's least direct gap, at a point near k = (0.24, 0.72, 0), is allowed: its Kane energy 2|p|²/m is 1.57 eV, as a mean over polarisations (4.7 along a, 0.00 along b and 0.00 along c).", "Some polarisation reaches 1 per μm at 3.95 eV, and at 4.06 eV all of them do, a spread of 0.11 eV. By axis, it is first reached at 3.95 eV along a, 4.06 eV along b and 4.02 eV along c.", "Up to 11 eV, the mean ε₂, smoothed by 0.1 eV, has peaks of 9.0 at 4.8 eV, 3.2 at 7.5 eV and 2.1 at 8.8 eV."]}, "run_times": {"this_property": ["HSE06 single point with band energies (10 atoms, 45 k-points, bands at 9 k-points): 13 s on 16 vCPUs (Intel Xeon 6975P-C).", "r²SCAN single point with independent-particle optics (10 atoms, 96 k-points, 48-point k-mesh for the optics, 78 bands, k·p interpolation between the k-points): 24 s on 4 vCPUs (AMD EPYC).", "r²SCAN single point with independent-particle optics (10 atoms, 96 k-points, 1 k-point for the optics, 18 empty bands): 11 s on 4 vCPUs (AMD EPYC).", "Together these used 5.8 vCPU-minutes."]}}